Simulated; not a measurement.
{"property": "adsorption energy", "adsorbate": "Si(OEt)4", "adsorbate_name": "tetraethoxysilane", "adsorbate_formula": "C8H20O4Si", "surface": "bare Pt(111)", "series": ["Adsorption of the compounds SiX4 on bare Pt(111), changing the ligands", "Adsorption of Si(OEt)4 on the close-packed faces of bare metals, changing the metal"], "definition": "The energy of the slab with one adsorbate, less those of the relaxed clean slab and the free adsorbate, so that a negative one means binding. It has no zero-point, thermal or spin–orbit term.", "method": "Plane-wave PAW DFT, with a dipole correction and Gaussian smearing of 0.2 eV, extrapolated to none. r²SCAN+rVV10 relaxed the slabs at a cutoff of 570 eV with a Γ-centred 3×3 mesh. rev-vdW-DF2 and vdW-DF2 each relaxed the lowest structure and its references again, with no search of its own (so a looser form may be lower in it) and with the slab scaled to its own lattice, at 510 eV (570 for vdW-DF2). The free adsorbate is in a box, at Γ with 0.01 eV of smearing, relaxed from a conformer that the learned potential OrbMol chose. The DFT code's cutoffs are the middle of a smooth edge, and its single points have its search for lower electronic states. The slab's runs have no spin.", "slab": "The slab was cut from the bulk crystal, with 4 atomic layers. The lowest 2 are held at the bulk's places. Its cell has 64 Pt, and one adsorbate on one side, which is 0.94 per nm².", "search": "The learned potential PET-MAD with D3 and another learned potential proposed poses from 240 starts and 48 further moves. DFT took a few steps in 10 trials, and went on to relax 4. The search was for the whole molecule, and didn't look for its reactions, whose products may lie much lower. Starts were put in contact, so a barrier may lie between the gas and a structure here.", "known_errors": "Against 16 measured energies of NH₃ and small organic molecules on Cu, Ag, Au and Pt, r²SCAN+rVV10 failed our check. It missed them by 0.22 eV on average (31% of their mean), always binding too strongly, and changes between like cases by 0.22 eV (42%). The other methods' errors in the energies were 11% in rev-vdW-DF2, 34% in vdW-DF2 and 55% in RPBE (4 cases). None of those adsorbates had Si. Against the RPA on its own structures, on Cu, Ru, Mo and TiN, r²SCAN+rVV10 bound molecules more strongly by 0.42 eV on average (44%, in 38 cases), and atoms and radicals by 0.45 eV (12%, in 17). rev-vdW-DF2 did so by 21% and 13%. In 70 random cases, two searches that were at least as thorough as this one differed by over 0.05 eV in five (by up to 1.2 eV, or about 50%), and in a sixth only one of them found a minimum with the molecule whole. So a lower structure is missed in a few per cent or more. In 25 cases, 1.3 to 2 times the area moved the energy by 0.02 eV on average (1%), and 0.19 at most. On ten metallic faces two more held layers moved CO's and O's energies by 0.06 eV on average (2%), and by 0.13 at most.", "notes": ["The energies here count from the unsheared slab, with the crystal's own stacking."], "adsorption_energy_eV": {"r²SCAN+rVV10": -1.59, "rev-vdW-DF2": -1.2, "vdW-DF2": -1.0}, "agreement": "The 3 functionals agree on the sign. They span 0.59 eV, or 37% of r²SCAN+rVV10's value.", "log10_of_the_desorption_rate_per_s": {"about": "Only an estimate, which takes the binding energy for the barrier. Its prefactor of 1e16 per second is assumed, and could be off by two or three powers of ten. Each 0.1 eV of error in the energy is about another, and r²SCAN+rVV10 mostly binds too strongly, so the true rate is probably higher, and may lie outside the range. A reaction may come first.", "150 °C": {"r²SCAN+rVV10": -3, "range_over_the_functionals": [-3, 4]}, "300 °C": {"r²SCAN+rVV10": 2, "range_over_the_functionals": [2, 7]}}, "in_r²SCAN+rVV10": {"geometry": {"about": "A bond here is a distance within 0.4 Å of the sum of two covalent radii, or 0.3 Å with H, and a partial one within about 0.7 Å.", "binding": "Its O is near enough to the surface's Pt for a long or partial bond.", "bonds_to_the_surface": {"adsorbate O (which had bonds to 1 C and 1 Si) to surface Pt": {"ang": [2.56], "bond_index_ICOBI": [0.07]}}, "height_of_its_lowest_O_over_the_outermost_Pt_ang": 2.57, "its_most_changed_bonds_free_and_adsorbed_ang": {"C–O": [[1.427, 1.444], [1.427, 1.443], [1.427, 1.442], [1.427, 1.433]]}, "angles_free_and_adsorbed_deg": {"at its bonded O": [[124.9], [124.2]]}, "largest_move_in_the_slab_but_for_H_ang": {"Pt": 0.03}, "shortest_distance_to_its_periodic_images_ang": 2.78}, "parts_of_the_energy_eV": {"straining_the_slab": 0.02, "straining_the_adsorbate": 0.18, "between_its_periodic_images_without_the_slab": -0.04, "joining_the_two_in_those_shapes": -1.75}, "rVV10's_term_within_the_whole_eV": -1.02, "bader_charges_e": {"net_on_the_adsorbate's_atoms": 0.05, "at_its_closest_bonds_before_and_after": {"adsorbate O (which had bonds to 1 C and 1 Si)": [-1.42, -1.39], "surface Pt": [-0.05, 0.03]}}, "dipole_of_the_free_adsorbate_debye": 0.01, "work_function_clean_and_covered_eV": [5.82, 4.06], "d_band_centre_of_the_clean_site_from_the_fermi_level_eV": {"Pt": -2.36}, "other_relaxed_structures": [{"binding": "Its O is near enough to the surface's Pt for a long or partial bond.", "closest_bonds": ["adsorbate O (which had bonds to 1 C and 1 Si) to surface Pt, 2.50 Å"], "energy_from_the_same_zero_eV": -1.56}], "structure": {"about": "In Å, from the slab's nearest atom, with z along the outward normal.", "cell_ang": [[11.102, 0.0, 0.0], [-5.551, 9.615, 0.0], [0.0, 0.0, 31.0]], "adsorbate": ["Si 4.26 0.58 3.18", "C 7.74 -0.68 3.51", "C 6.36 -1.21 3.19", "O 5.57 -0.17 2.58", "H 7.69 0.13 4.24", "H 8.21 -0.30 2.59", "H 8.36 -1.49 3.90", "H 5.85 -1.56 4.09", "H 6.41 -2.03 2.47", "C 0.65 -0.50 3.44", "C 2.05 -1.00 3.18", "O 2.84 0.05 2.58", "H 0.03 -1.31 3.83", "H 0.65 0.33 4.16", "H 0.19 -0.14 2.51", "H 2.53 -1.34 4.10", "H 2.03 -1.84 2.47", "C 4.13 1.71 6.77", "C 3.38 0.99 5.68", "O 4.32 0.35 4.79", "H 4.78 1.02 7.31", "H 4.75 2.51 6.35", "H 3.43 2.15 7.48", "H 2.74 0.21 6.10", "H 2.75 1.68 5.12", "C 5.01 4.36 3.49", "C 5.46 2.94 3.23", "O 4.32 2.16 2.80", "H 4.27 4.40 4.29", "H 5.87 4.97 3.76", "H 4.57 4.79 2.58", "H 6.22 2.91 2.43", "H 5.89 2.49 4.13"], "nearest_atoms_of_the_slab": ["Pt 0.00 0.00 0.00", "Pt 2.77 0.00 0.02", "Pt 6.96 -2.42 -0.01", "Pt 5.59 -0.01 0.02", "Pt 6.97 2.41 0.00", "Pt 8.36 0.00 0.00", "Pt 1.40 -2.42 0.00", "Pt 5.57 4.82 -0.01", "Pt 4.17 2.42 0.01", "Pt 2.79 4.81 0.01", "Pt 4.18 -2.42 -0.01", "Pt 4.18 7.21 0.01", "Pt 8.34 4.81 0.01", "Pt 1.39 2.42 0.00", "Pt 5.56 -4.81 0.01", "Pt -1.37 2.41 0.01"]}}, "as_the_other_functionals_relaxed_it": {"rev-vdW-DF2": {"lattice_longer_by_percent": 0.7, "distance_from_its_O_to_Pt_ang": 2.62}, "vdW-DF2": {"lattice_longer_by_percent": 4.9, "binding": "No atom of it is within bonding distance of the surface, and it has no ordinary hydrogen bond.", "distance_from_its_O_to_Pt_ang": 2.9}}, "orbital_levels_from_the_vacuum_eV": {"about": "An empty level within 1.2 eV of the vacuum is left out.", "r²SCAN+rVV10": {"free_adsorbate": {"highest_filled": -6.66}}}, "runs_below": "They are those on the slab with its adsorbate, and any that ran out of memory. The references' had like inputs, and are left out with their warnings. The first steps were stopped after six on purpose, which the DFT code can call a failure.", "run_times": ["run in the DFT code that needed more memory: 47 s on 8 vCPUs (AMD EPYC).", "relaxations with a learned potential, and not DFT (97 atoms): 46 s on one shared H100.", "search for poses with the learned potential PET-MAD-S 1.6.0 and D3 (97 atoms): 1,873 s on 16 vCPUs (AMD EPYC).", "r²SCAN+rVV10 first steps from several poses in the DFT code, 3 runs (97 atoms): 903 to 1,646 s each on 8 vCPUs (AMD EPYC).", "r²SCAN+rVV10 relaxation, 4 runs (97 atoms): 177 to 1,226 s each on 8 vCPUs (AMD EPYC, Intel Xeon).", "r²SCAN+rVV10 single point, 3 runs (97 atoms): 180 to 732 s each on 16 vCPUs (AMD EPYC, Intel Xeon).", "rev-vdW-DF2 relaxation (97 atoms): 517 s on 8 vCPUs (AMD EPYC).", "rev-vdW-DF2 single point (97 atoms): 62 s on 16 vCPUs (AMD EPYC).", "vdW-DF2 relaxation (97 atoms): 1,806 s on 8 vCPUs (Intel Xeon).", "vdW-DF2 single point (97 atoms): 107 s on 16 vCPUs (Intel Xeon)."]}